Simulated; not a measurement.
{"case": "H as an interstitial at the interface of TiSi(101) on Si(001)", "method": "The results below are calculated by density functional theory, and not measured. Each follows the name of its functional. The learned potential PET-MAD relaxed 265 starting structures. From its lowest, the roomiest holes and displacements of the best, r²SCAN in our DFT code (PAW, 500 eV, Gaussian smearing of 0.1 eV) relaxed 27 to 0.02 eV/Å on a shifted 3×3 k-mesh, and gave the listed sites' values on 6×6. The slab has a dipole correction. Its two ends are held, at the distance that PET-MAD's relaxation or else the clean cell gave, unless r²SCAN's stress across it was over 0.3 GPa and so reset that. HSE06, also in our DFT code, ran on the whole cell at r²SCAN's structures. Its value is its difference from r²SCAN on 4×4, added to r²SCAN's. Taking that on 3×3 instead moves the energies and shifts that are given by up to 0.01 eV. For 3 of HSE06's sites our DFT code warned that a state with a gap or unpaired electrons might lie lower, which wasn't pursued. Band edges are the bulk crystal's in the same functional, placed in the cell by the potential at its atoms. For the lower density, only each region's lowest site, and any undistorted rival of a distorted one, were relaxed again by r²SCAN in a wider cell, with spin where they had it and values on 3×3. The meshes leave a change of under about 0.03 eV between the densities unresolved. A site has spin only where a moment is given. Nothing has spin–orbit coupling.", "check_against_measurements": "This method failed its check against measurements: r²SCAN missed 14 segregation and partition energies at silicides and germanides by 0.46 eV (root mean square), against 0.28 eV for guessing zero, though nearly all of those rest on one study each and about half weren't at equilibrium. Its shifts at the lowest site missed 22 measured changes in the effective barrier, mostly at unknown densities of dopant, by 0.26 eV, against 0.29 eV for guessing no change, and had the right sign for only 11 of the 15 that were 0.1 eV or more. No measurement tested the segregation energy from the semiconductor's interior, which site is lowest, the barriers themselves, or any value in HSE06 or at the lower density.", "numerical_checks": "In 24 cases at contacts, r²SCAN single points in VASP came within 0.08 eV of our DFT code's for one segregation energy each and any shift, and a finer k-mesh moved those by up to 0.04 eV. A longer search found no lower site for that energy but for a form of Se in Si that only a dense sheet can take. A slab thinner by a fifth moved four dopants' energies at one contact by up to 0.07 eV from the semiconductor's interior and 0.13 eV from the metal's.", "limits": "This is one ordered interface at 0 K, with one dopant atom in each cell. It has no steps, dislocations, vacancies, clusters or second phases, which can dominate a real sample, and nothing tests whether so much of the dopant would dissolve.", "interface": "Calculated figures here are r²SCAN's, unless another method is named. TiSi (FeB type, space group Pnma, with a = 6.51, b = 3.63 and c = 4.99 Å before straining) is laid with its (101) face on Si(001), and its [0 1 0] direction along the semiconductor's [1 −1 0]. The semiconductor has r²SCAN's own lattice, and the contact is strained to fit it, by +6.0% along that direction and −6.1% across it. This orientation was picked because it fits a small cell, and needn't be the one in which a real film grows. The Si ends in a plane of 4 Si, with 2 bonds between those atoms. The next plane has 4 Si and 2 Ti, and the one over it 4 Si and 2 Ti. The bonds from the semiconductor to the contact, up to 1.2 times the sum of the covalent radii, are 8 Si–Ti of 2.70 to 2.83 Å and 2 Si–Si of 2.55 Å. The slab has 30 Å of the semiconductor under 13 Å of the contact. The contact's far face is held on the strained crystal's sites, and is bare. Hydrogen closes every bond of the semiconductor's far face. The learned potential PET-MAD searched over where each crystal ends and how the two lie, with single atoms of Ti and Si added or removed, and r²SCAN relaxed 10 of its lowest structures. The lowest of those was taken. Short anneals with that potential then found no lower arrangement of the same atoms. The search may have missed a lower structure, and kept only abrupt ones, so any mixing or further reaction of the two crystals is left out. The structure wasn't compared with a measured one.", "definitions": "The segregation energy is that of the cell with H on the lowest site found at the interface, less that with it on the lowest found in one side's interior, both as an interstitial. It is negative where the dopant prefers the interface, which reaches from about 2.7 Å under the boundary to 4.0 Å over it. The boundary is the height at which Si, below, meets TiSi. The energies in sites count from that lowest site at the interface. Every cell is neutral and has one dopant, so in an interior too the dopants form a sheet. Its carriers can pass to the other side, 1 to 2 nm away, so that reference isn't a bulk crystal's at a set Fermi level. The shift is the doped cell's barrier for electrons less the clean cell's, from the electrostatic potential at the deep atoms of each side, so that it includes any band bending in the first 1 to 2 nm. The barrier for holes changes by as much the other way. A barrier lies between the Fermi level and a band edge of bulk Si, and is negative where the Fermi level is in that band. H was also tried in place of Si or Ti, with DFT only where the potential put that near the lowest. Sites that replace different atoms are compared at the chemical potentials that the crystals Si and TiSi set.", "dopant_density_in_1e14_per_cm2": 1.69, "segregation_energy_eV": {"from the interior of Si": {"r2SCAN": -1.48, "HSE06": -1.56}, "from the interior of TiSi": {"r2SCAN": 0.01, "HSE06": 0.0}}, "electron_barrier_shift_eV": {"r2SCAN": -0.04, "HSE06": -0.05}, "lowest_site_at_the_interface": {"relaxed_in": "r2SCAN", "place": "the interface", "sort": "as an interstitial", "height_over_the_boundary_A": 3.7, "neighbours": "4 Ti at 1.91 to 2.06 Å"}, "partition_energy_eV": {"inside TiSi less inside Si": {"r2SCAN": -1.48, "HSE06": -1.57}}, "barriers_eV": {"r2SCAN": {"clean": {"for electrons": 0.44, "for holes": 0.34}, "doped": {"for electrons": 0.4, "for holes": 0.38}}, "HSE06": {"clean": {"for electrons": 0.6, "for holes": 0.56}, "doped": {"for electrons": 0.55, "for holes": 0.61}}}, "at_a_lower_density_in_r2SCAN": {"dopant_density_in_1e14_per_cm2": 0.84, "segregation_energy_eV": {"from the interior of Si": -1.47, "from the interior of TiSi": 0.0}, "electron_barrier_shift_eV": -0.02, "neighbours_at_the_interface": "4 Ti at 1.91 to 2.06 Å"}, "sites": [{"relaxed_in": "r2SCAN", "place": "the interior of Si", "sort": "as an interstitial", "height_over_the_boundary_A": -16.3, "neighbours": "2 Si at 1.61 Å", "counts_as_the_interface": false, "energy_eV": {"r2SCAN": 1.48, "HSE06": 1.56}, "raises_the_upper_ends_levels_against_the_lowers_by_eV": {"r2SCAN": 0.47}}, {"relaxed_in": "r2SCAN", "place": "the interface", "sort": "as an interstitial", "height_over_the_boundary_A": -1.2, "neighbours": "2 Si at 1.57 to 1.76 Å", "counts_as_the_interface": true, "energy_eV": {"r2SCAN": 0.08}, "electron_barrier_shift_eV": {"r2SCAN": -0.1}}, {"relaxed_in": "r2SCAN", "place": "the interface", "sort": "as an interstitial", "height_over_the_boundary_A": -0.4, "neighbours": "1 Si at 1.66 Å and 1 Ti at 1.84 Å", "counts_as_the_interface": true, "energy_eV": {"r2SCAN": 0.05, "HSE06": -0.01}, "electron_barrier_shift_eV": {"r2SCAN": -0.04, "HSE06": -0.06}}, {"relaxed_in": "r2SCAN", "place": "the interface", "sort": "as an interstitial", "height_over_the_boundary_A": 3.0, "neighbours": "4 Ti at 1.93 to 2.06 Å", "counts_as_the_interface": true, "energy_eV": {"r2SCAN": 0.07}, "electron_barrier_shift_eV": {"r2SCAN": -0.05}}, {"relaxed_in": "r2SCAN", "place": "the interface", "sort": "as an interstitial", "height_over_the_boundary_A": 3.7, "neighbours": "4 Ti at 1.91 to 2.06 Å", "counts_as_the_interface": true, "energy_eV": {"r2SCAN": 0.0, "HSE06": 0.0}, "electron_barrier_shift_eV": {"r2SCAN": -0.04, "HSE06": -0.05}}, {"relaxed_in": "r2SCAN", "place": "the interior of TiSi", "sort": "as an interstitial", "height_over_the_boundary_A": 7.0, "neighbours": "4 Ti at 1.90 to 2.05 Å", "counts_as_the_interface": false, "energy_eV": {"r2SCAN": -0.01, "HSE06": 0.0}}, {"relaxed_in": "r2SCAN", "place": "the interior of TiSi", "sort": "as an interstitial", "height_over_the_boundary_A": 7.7, "neighbours": "4 Ti at 1.91 to 2.05 Å", "counts_as_the_interface": false, "energy_eV": {"r2SCAN": -0.01}}], "change_in_an_electrons_potential_energy": {"about": "In r²SCAN, with the dopant on that lowest site: the median over the other atoms in slices of 4 Å, against the deep atoms of Si.", "height_over_the_boundary_A": [-30, -27, -22, -18, -14, -10, -6, -2, 2, 6, 10, 13], "eV": [0.0, 0.0, 0.0, 0.0, 0.0, 0.0, 0.0, 0.0, -0.01, -0.01, 0.04, 0.05]}, "structures": {"about": "Cartesian positions in Å, both relaxed in r²SCAN. The doped one has the lowest site at the interface, and began from PET-MAD's relaxed structure. Atoms count from 1.", "cell": [[7.6993, 0.0, 0.0], [0.0, 7.6993, 0.0], [0.0, 0.0, 58.937]], "boundary_z": 38.38, "held_atoms": [1, 2, 9, 10, 17, 18, 25, 26, 33, 34, 35, 36, 37, 38, 39, 40, 143, 144, 146, 147, 148, 149, 154, 155, 157, 158, 159, 160], "clean": ["Si 3.558 3.859 7.873", "Si 3.905 5.785 9.158", "Si 5.826 1.935 10.518", "Si 5.789 3.859 11.877", "Si 0.015 0.010 13.238", "Si 0.017 1.935 14.599", "Si 1.942 5.784 15.960", "Si 1.942 0.009 17.321", "Si 3.558 0.010 7.871", "Si 3.905 1.934 9.159", "Si 5.826 5.784 10.518", "Si 5.789 0.010 11.878", "Si 0.015 3.859 13.238", "Si 0.017 5.784 14.599", "Si 1.942 1.934 15.960", "Si 1.942 3.859 17.322", "Si 7.407 3.860 7.876", "Si 0.057 5.785 9.161", "Si 1.977 1.935 10.519", "Si 1.940 3.860 11.879", "Si 3.865 0.010 13.239", "Si 3.867 1.935 14.600", "Si 5.792 5.784 15.960", "Si 5.792 0.009 17.321", "Si 7.407 0.011 7.877", "Si 0.057 1.935 9.160", "Si 1.977 5.784 10.519", "Si 1.940 0.010 11.879", "Si 3.865 3.859 13.239", "Si 3.867 5.784 14.600", "Si 5.792 1.934 15.960", "Si 5.792 3.859 17.322", "H 2.086 3.859 7.664", "H 4.129 3.859 6.501", "H 2.086 0.010 7.659", "H 4.132 0.010 6.502", "H 0.270 3.860 6.501", "H 5.933 3.861 7.679", "H 5.932 0.012 7.684", "H 0.266 0.010 6.500", "Si 3.867 3.859 18.683", "Si 3.867 5.784 20.044", "Si 5.792 1.933 21.404", "Si 5.792 3.858 22.764", "Si 0.018 0.009 24.129", "Si 0.018 1.936 25.489", "Si 1.943 5.779 26.847", "Si 1.943 0.006 28.202", "Si 3.868 3.860 29.581", "Si 3.867 0.009 18.682", "Si 3.867 1.933 20.043", "Si 5.792 5.784 21.405", "Si 5.792 0.009 22.767", "Si 0.018 3.857 24.124", "Si 0.018 5.780 25.487", "Si 1.943 1.936 26.850", "Si 1.943 3.859 28.217", "Si 3.868 0.005 29.560", "Si 0.018 3.859 18.683", "Si 0.018 5.784 20.044", "Si 1.942 1.933 21.404", "Si 1.942 3.858 22.764", "Si 3.867 0.009 24.129", "Si 3.867 1.936 25.489", "Si 5.792 5.779 26.847", "Si 5.792 0.006 28.202", "Si 0.018 3.860 29.581", "Si 0.018 0.009 18.682", "Si 0.018 1.933 20.043", "Si 1.942 5.784 21.405", "Si 1.942 0.009 22.767", "Si 3.867 3.857 24.124", "Si 3.867 5.780 25.487", "Si 5.792 1.936 26.850", "Si 5.792 3.859 28.217", "Si 0.018 0.005 29.560", "Si 3.868 5.793 30.936", "Si 5.792 1.918 32.286", "Si 5.792 3.852 33.621", "Si 0.018 0.026 35.060", "Si 0.018 1.956 36.416", "Si 1.943 4.908 37.554", "Si 3.868 1.921 30.927", "Si 5.792 5.797 32.298", "Si 5.792 0.013 33.684", "Si 0.018 3.820 34.972", "Si 0.018 5.747 36.340", "Si 1.943 2.476 37.736", "Si 0.018 5.793 30.936", "Si 1.943 1.918 32.286", "Si 1.943 3.851 33.621", "Si 3.868 0.026 35.060", "Si 3.868 1.956 36.416", "Si 5.793 4.908 37.555", "Si 0.018 1.921 30.927", "Si 1.943 5.797 32.299", "Si 1.943 0.013 33.684", "Si 3.868 3.820 34.972", "Si 3.868 5.747 36.341", "Si 5.792 2.475 37.736", "Ti 0.018 6.099 39.031", "Ti 1.943 6.933 41.613", "Ti 1.943 2.291 40.561", "Si 0.018 0.567 40.462", "Si 1.943 4.845 40.227", "Si 1.943 0.226 38.945", "Si 0.018 3.559 39.370", "Ti 0.018 1.436 42.909", "Ti 1.943 5.262 44.535", "Ti 0.018 4.492 41.888", "Si 0.018 3.557 44.438", "Si 1.943 0.146 44.112", "Si 1.943 3.149 42.990", "Si 0.018 6.550 43.343", "Ti 3.868 6.099 39.031", "Ti 5.792 6.933 41.613", "Ti 5.793 2.291 40.560", "Si 3.868 0.567 40.462", "Si 5.793 4.845 40.227", "Si 5.792 0.225 38.945", "Si 3.868 3.559 39.371", "Ti 3.868 1.436 42.909", "Ti 5.793 5.262 44.535", "Ti 3.867 4.492 41.888", "Si 3.868 3.557 44.438", "Si 5.793 0.146 44.111", "Si 5.793 3.149 42.990", "Si 3.868 6.550 43.343", "Ti 1.943 2.208 45.552", "Ti 0.018 4.408 46.861", "Ti 0.018 7.451 45.845", "Si 1.943 6.110 46.969", "Si 0.018 1.820 47.286", "Ti 5.792 2.208 45.552", "Ti 3.868 4.408 46.861", "Ti 3.868 7.451 45.845", "Si 5.793 6.110 46.969", "Si 3.868 1.820 47.286", "Ti 1.943 5.149 49.510", "Ti 1.943 0.538 48.501", "Si 0.018 6.525 48.433", "Si 1.943 3.115 48.041", "Ti 0.018 7.388 50.852", "Ti 1.943 3.520 52.437", "Ti 0.018 2.761 49.760", "Si 0.018 1.816 52.369", "Si 1.943 6.098 52.033", "Si 1.943 1.393 50.919", "Si 0.018 4.810 51.255", "Ti 5.793 5.149 49.510", "Ti 5.793 0.538 48.501", "Si 3.868 6.525 48.433", "Si 5.793 3.115 48.040", "Ti 3.868 7.388 50.852", "Ti 5.793 3.520 52.437", "Ti 3.868 2.761 49.760", "Si 3.868 1.816 52.369", "Si 5.793 6.098 52.033", "Si 5.793 1.393 50.919", "Si 3.868 4.810 51.255"], "doped": ["Si 3.558 3.859 7.819", "Si 3.905 5.785 9.105", "Si 5.826 1.936 10.466", "Si 5.789 3.861 11.827", "Si 0.015 0.012 13.189", "Si 0.017 1.938 14.551", "Si 1.942 5.788 15.913", "Si 1.941 0.013 17.275", "Si 3.558 0.010 7.818", "Si 3.905 1.934 9.105", "Si 5.826 5.786 10.466", "Si 5.789 0.011 11.827", "Si 0.015 3.862 13.188", "Si 0.017 5.787 14.551", "Si 1.942 1.938 15.913", "Si 1.941 3.863 17.276", "Si 7.407 3.860 7.822", "Si 0.057 5.785 9.107", "Si 1.977 1.936 10.467", "Si 1.940 3.861 11.828", "Si 3.865 0.012 13.190", "Si 3.867 1.937 14.551", "Si 5.792 5.788 15.913", "Si 5.791 0.014 17.275", "Si 7.407 0.011 7.823", "Si 0.057 1.935 9.107", "Si 1.977 5.786 10.467", "Si 1.940 0.011 11.828", "Si 3.865 3.862 13.189", "Si 3.867 5.787 14.551", "Si 5.792 1.938 15.913", "Si 5.791 3.863 17.276", "H 2.086 3.859 7.610", "H 4.129 3.859 6.448", "H 2.086 0.010 7.605", "H 4.132 0.010 6.448", "H 0.270 3.860 6.447", "H 5.933 3.861 7.625", "H 5.932 0.012 7.631", "H 0.266 0.010 6.446", "Si 3.866 3.864 18.638", "Si 3.866 5.790 20.001", "Si 5.791 1.939 21.362", "Si 5.791 3.865 22.723", "Si 0.016 0.017 24.090", "Si 0.016 1.944 25.451", "Si 1.941 5.788 26.811", "Si 1.941 0.016 28.167", "Si 3.866 3.870 29.547", "Si 3.866 0.014 18.637", "Si 3.866 1.939 20.000", "Si 5.791 5.791 21.363", "Si 5.791 0.016 22.727", "Si 0.016 3.866 24.085", "Si 0.016 5.788 25.449", "Si 1.941 1.946 26.814", "Si 1.941 3.869 28.182", "Si 3.866 0.016 29.526", "Si 0.017 3.864 18.639", "Si 0.016 5.790 20.001", "Si 1.941 1.939 21.362", "Si 1.941 3.865 22.723", "Si 3.866 0.017 24.090", "Si 3.866 1.944 25.451", "Si 5.791 5.788 26.811", "Si 5.791 0.016 28.167", "Si 0.016 3.870 29.547", "Si 0.017 0.014 18.637", "Si 0.016 1.939 20.000", "Si 1.941 5.791 21.363", "Si 1.941 0.016 22.727", "Si 3.866 3.866 24.085", "Si 3.866 5.788 25.449", "Si 5.791 1.946 26.813", "Si 5.790 3.869 28.182", "Si 0.016 0.016 29.526", "Si 3.866 5.804 30.903", "Si 5.790 1.929 32.256", "Si 5.790 3.864 33.592", "Si 0.016 0.039 35.033", "Si 0.012 1.972 36.387", "Si 1.940 4.910 37.533", "Si 3.866 1.932 30.894", "Si 5.790 5.809 32.267", "Si 5.790 0.024 33.655", "Si 0.018 3.834 34.941", "Si 0.018 5.759 36.313", "Si 1.940 2.478 37.699", "Si 0.016 5.804 30.903", "Si 1.941 1.929 32.254", "Si 1.941 3.864 33.589", "Si 3.865 0.039 35.032", "Si 3.869 1.971 36.387", "Si 5.790 4.929 37.524", "Si 0.015 1.932 30.894", "Si 1.941 5.810 32.267", "Si 1.940 0.027 33.655", "Si 3.864 3.834 34.942", "Si 3.863 5.759 36.313", "Si 5.790 2.498 37.708", "Ti 0.026 6.107 39.008", "Ti 1.941 6.957 41.611", "Ti 1.941 2.306 40.558", "Si -0.010 0.577 40.403", "Si 1.941 4.858 40.225", "Si 1.940 0.245 38.933", "Si 0.016 3.575 39.354", "Ti 0.083 1.442 42.898", "Ti 1.941 5.274 44.539", "Ti -0.010 4.496 41.877", "Si 0.008 3.569 44.436", "Si 1.941 0.115 44.186", "Si 1.941 3.237 42.995", "Si 0.015 6.561 43.332", "Ti 3.854 6.106 39.008", "Ti 5.790 6.950 41.586", "Ti 5.790 2.305 40.537", "Si 3.891 0.576 40.401", "Si 5.790 4.864 40.198", "Si 5.792 0.239 38.896", "Si 3.865 3.575 39.353", "Ti 3.798 1.442 42.898", "Ti 5.790 5.272 44.514", "Ti 3.892 4.496 41.877", "Si 3.874 3.568 44.435", "Si 5.791 0.172 44.080", "Si 5.790 3.125 42.986", "Si 3.866 6.561 43.332", "Ti 1.941 2.221 45.530", "Ti 0.023 4.409 46.861", "Ti -0.016 7.450 45.847", "Si 1.942 6.120 46.964", "Si 0.019 1.822 47.282", "Ti 5.791 2.216 45.551", "Ti 3.861 4.409 46.861", "Ti 3.899 7.449 45.847", "Si 5.791 6.097 46.968", "Si 3.865 1.822 47.282", "Ti 1.943 5.148 49.507", "Ti 1.942 0.540 48.500", "Si 0.017 6.525 48.435", "Si 1.942 3.115 48.036", "Ti 0.018 7.388 50.852", "Ti 1.943 3.520 52.437", "Ti 0.019 2.759 49.759", "Si 0.018 1.816 52.369", "Si 1.943 6.098 52.034", "Si 1.943 1.393 50.920", "Si 0.018 4.810 51.255", "Ti 5.792 5.149 49.510", "Ti 5.792 0.537 48.497", "Si 3.867 6.525 48.435", "Si 5.792 3.116 48.039", "Ti 3.868 7.388 50.852", "Ti 5.793 3.520 52.437", "Ti 3.866 2.759 49.759", "Si 3.868 1.816 52.369", "Si 5.793 6.098 52.034", "Si 5.793 1.393 50.920", "Si 3.868 4.810 51.255", "H 1.939 1.131 42.059"]}, "run_times": ["r²SCAN relaxation in our DFT code, 32 runs (160 to 321 atoms): 189 to 990 s each on 16 vCPUs (AMD EPYC).", "search of the dopant's sites with the learned potential PET-MAD (160 atoms): 747 s on 16 vCPUs (AMD EPYC).", "r²SCAN single point in our DFT code, 24 runs (2 to 321 atoms): 3 to 697 s each on 16 vCPUs (AMD EPYC, Intel Xeon).", "HSE06 single point in our DFT code, 10 runs (160 to 161 atoms): 268 to 496 s each on 32 vCPUs (AMD EPYC).", "r²SCAN band edges of a bulk crystal in our DFT code, 2 runs (2 atoms): 5 s each on 16 vCPUs (AMD EPYC).", "HSE06 band edges of a bulk crystal in our DFT code (2 atoms): 7 s on 16 vCPUs (AMD EPYC)."]}